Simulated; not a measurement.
{"formula": "CuPdPtS4", "space_group": "Imma", "property": "orbital make-up of the electronic states", "method": {"name": "r²SCAN, with Löwdin's projections of the states", "program": "our DFT code", "known_error": "In our tests on 61 crystals, our DFT code and VASP agreed within 0.05 eV on a centre and 1 point on a share nine times in ten, but another choice of orbitals often changes a share by 10 to 60% of itself, and typically moves a centre by 0.1 eV, or by 0.3 for an early metal's d and 0.7 for a metal's p."}, "notes": ["Our DFT code projects the states on free atoms' orbitals, made orthogonal by Löwdin's method, and our own script averages over energy, so counts and shares are approximate.", "A shell's centre is the mean energy of the middle 80% of its filled states, over all its element's atoms, and its marks are the means around their 10% and 90% points. Its count includes its share of the bonds, so a formally empty shell has one too.", "Energies are from the Fermi level, and states are counted down to −12 eV, or −17 for S 3p. A shell may have gaps between its marks, so its centre is a mean and needn't be a level. Weight in a distant band can pull a mark far out, and the centre too.", "Densities of states are of both spins, and are converged to about 5%, except beside narrow peaks and in dips. Those at the Fermi level are averaged over about 0.1 eV, so beside a steep edge they take in its tail.", "The rest of the states lies in shells that aren't named, such as most elements' outer s, or in no orbital, as between the atoms. Most metals' empty p shells aren't projected on, so their neighbours' counts and shares take in part of that weight.", "These states are calculated without spin–orbit coupling, which would split Pt 5d."], "caution": "The crystal's structure or ground state is in some doubt; see the notes after the results.", "values": {"filled_shells": {"Cu 3d": {"electrons_per_atom": 9.6, "centre_eV": -2.67, "lower_mark_eV": -4.3, "upper_mark_eV": -1.4}, "Pd 4d": {"electrons_per_atom": 8.7, "centre_eV": -3.91, "lower_mark_eV": -6.2, "upper_mark_eV": -1.9}, "Pt 5d": {"electrons_per_atom": 8.2, "centre_eV": -4.85, "lower_mark_eV": -6.9, "upper_mark_eV": -2.4}, "S 3p": {"electrons_per_atom": 4.5, "centre_eV": -4.34, "lower_mark_eV": -6.9, "upper_mark_eV": -1.2}}, "states_at_the_fermi_level_per_eV_per_atom": 0.24, "mean_states_per_eV_per_atom_in_ranges_from_the_fermi_level": {"−1.5 to 0 eV": 0.41, "−0.3 to 0 eV": 0.38, "0 to 0.3 eV": 0.16, "0 to 1.5 eV": 0.53}, "shares_at_the_fermi_level_percent": {"S 3p": 52, "Pd 4d": 28, "Cu 3d": 7, "Pt 5d": 5, "the rest": 9}, "states_at_the_fermi_level_per_eV_per_atom_of_its_element": {"Cu 3d": 0.11, "Pd 4d": 0.47, "Pt 5d": 0.08, "S 3p": 0.22}}, "structure": {"cell": {"a": 6.851, "b": 7.045, "c": 10.285}, "sites": [["Cu", "4e", 0, 0.25, 0.6436], ["Pd", "4c", 0.25, 0.25, 0.25], ["Pt", "4a", 0, 0, 0], ["S", "8h", 0, 0.0163, 0.2315], ["S", "8i", 0.237, 0.25, -0.0008]], "relaxed_in": "r²SCAN", "starting_structure": "a calculated one from the Alexandria database"}, "ground_state": {"method": "r²SCAN", "program": "our DFT code", "energy_above_hull_meV_per_atom": 32, "magnetic_order": "antiferromagnetic"}, "notes_on_the_results": {"notes": ["Within 1.5 eV of the Fermi level the density of states, per eV and atom and averaged over about 0.1 eV, is highest (0.73) at +0.80 eV. Within 1.5 eV of the Fermi level it is lowest (0.050) at −0.55 eV.", "The remaining notes are on the crystal's structure and ground state.", "Only some starts reach its moments, and DFT often gives such a metal moments that the real one lacks, so this one's may not be real.", "Against the structure on which the magnetic orders were first compared, the lowest one's relaxation strains the crystal by up to 1.4% and shifts atoms by up to 0.04 Å."]}, "run_times": {"this_property": ["Our DFT code, r²SCAN single point with density of states (28 atoms, 100 k-points, 700-point k-mesh for the density of states, spin-polarised): 2.1 min on 16 vCPUs (AMD EPYC)."]}}